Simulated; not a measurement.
{"formula": "GdCu3Fe4O12", "space_group": "Im-3", "property": "magnetic ground state among collinear orders", "method": {"name": "r²SCAN+U (U = 2.5 eV on Fe)", "program": "dft", "known_error": "On oxides and halides with a U in our tests, it told rightly whether a magnet has a net moment or is an antiferromagnet in 158 of 184, missed measured ordered moments by 0.3 μB on average, and gave an order to 10 of 11 that really have none. Its competing phases and elements may have used one too. Put on one zero, their energies agreed within 0.13 meV per atom in nine of ten, but about one magnetic run in fifty ended in another state."}, "notes": ["The moments are spins alone, and a site's is that within a sphere whose radius is about 0.4 of its atom's shortest bond.", "The measured crystal that matches it was made under high pressure, and may be only metastable at normal pressure.", "r²SCAN binds monovalent Cu in oxides too weakly against divalent Cu and the metal, by about 0.1 eV for each Cu atom in our test against measurement. So it makes Cu₂O unstable against CuO and Cu, though the real one is stable.", "In our tests on oxides, the gap in r²SCAN with a U missed measured ones by 0.5 eV on average, and was about as often too wide as too narrow."], "caution": "Some of these results are doubtful; see the notes after them.", "values": {"magnetic_order": "antiferromagnetic", "kind_of_order_is_decided_in_this_method": true, "net_moment_μB_per_formula_unit": 0.0, "site_moments_μB": {"Gd": [6.94, -6.94], "Fe": [3.9, -3.9]}, "list_of_orders": [{"order": "the ground state's order (spins opposed in all of the Fe–Fe pairs at 3.70 Å and half of the Fe–Gd pairs at 3.20 Å)", "energy_meV_per_magnetic_atom": -161}, {"order": "spins opposed in 2/3 of the Fe–Fe pairs at 3.70 Å and half of the Fe–Gd pairs at 3.20 Å", "energy_meV_per_magnetic_atom": -116}, {"order": "spins opposed in 1/3 of the Fe–Fe pairs at 3.70 Å and half of the Fe–Gd pairs at 3.20 Å", "energy_meV_per_magnetic_atom": -63}, {"order": "Fe opposed to Gd (spins opposed in none of the Fe–Fe pairs at 3.70 Å and all of the Fe–Gd pairs at 3.20 Å)", "energy_meV_per_magnetic_atom": -8.0}, {"order": "parallel spins", "energy_meV_per_magnetic_atom": 0}]}, "structure": {"cell": {"a": 7.379}, "sites": [["Gd", "2a", 0, 0, 0], ["Cu", "6b", 0, 0.5, 0.5], ["Fe", "8c", 0.25, 0.25, 0.25], ["O", "24g", 0, 0.1654, 0.3096]], "relaxed_in": "r²SCAN+U (U = 2.5 eV on Fe)", "starting_structure": "a measured one from the Crystallography Open Database"}, "ground_state": {"method": "r²SCAN+U", "program": "dft", "energy_above_hull_meV_per_atom": 13}, "notes_on_the_results": {"notes": ["By their coarse meshes of k-points, the list's energies can be several meV off.", "Fe spins are opposed in all of the Fe–Fe pairs at 3.69 Å and in none at 5.22 Å. Gd spins are opposed in all of the Gd–Gd pairs at 6.39 Å and in none at 7.38 Å. The spins form (111) layers 1.1 Å apart, two up and two down.", "This is the lowest state found from nine collinear starts. The list's distances and energies, per Gd or Fe atom, are from rougher runs with fewer k-points, on the structure relaxed from parallel spins. With the two compared states relaxed and with the full k-points, this state lies 162 meV per Gd or Fe atom below parallel spins. In the list, the states at −63, −8.0 and 0 are metals."]}}